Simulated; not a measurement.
{"formula": "HfPt", "space_group": "Cmcm", "property": "relaxed structure and ground state", "method": {"name": "vdW-DF-cx", "program": "VASP 6.6.1", "in_general": "The crystal is relaxed with density functional theory in VASP, a plane-wave PAW code, using vdW-DF-cx, a nonlocal van der Waals functional, with spin. DFT starts from a learned potential's guess (PET-MAD or PET-OMat) where that lies near the starting structure, and from the starting structure too where the guess goes far. A few collinear magnetic orders are tried wherever a moment survives, and the relaxation keeps the starting symmetry unless such an order lowers it. All this is at 0 K, for perfectly ordered crystals, without zero-point energy, spin–orbit coupling or a Hubbard U. VASP gives the energies, forces and stresses, and our own optimiser moves the atoms and the cell, with the stress corrected for the finite cutoff."}, "values": {"volume_Å3_per_atom": 18.32, "density_g_per_cm3": 16.93, "formation_energy_eV_per_atom": -1.132, "band_gap_eV": 0.0, "magnetic_order": "none"}, "structure": {"cell": {"a": 3.352, "b": 10.246, "c": 4.269}, "sites": [["Hf", "4c", 0, 0.1425, 0.25], ["Pt", "4c", 0, 0.4077, 0.25]], "relaxed_in": "vdW-DF-cx", "starting_structure": "a calculated one from the Materials Project", "before_relaxation": {"space_group": "Cmcm", "cell": {"a": 3.37, "b": 10.32, "c": 4.263}, "sites": [["Hf", "4c", 0, 0.1423, 0.25], ["Pt", "4c", 0, 0.4069, 0.25]]}}, "notes_on_the_results": {"notes": ["Relaxed HfPt: space group Cmcm, 4 atoms in the primitive cell, 18.32 Å³ per atom, 16.93 g/cm³", "Neighbours: Hf has 7 Pt (1 at 2.72, 4 at 2.76 and 2 at 2.93 Å) and 6 Hf (2 at 3.35 and 4 at 3.50 Å). Pt has 7 Hf (1 at 2.72, 4 at 2.76 and 2 at 2.93 Å) and 2 Pt at 2.85 Å.", "Formation energy: −1.132 eV per atom, from hcp Hf (space group P6_3/mmc) and fcc Pt (space group Fm-3m).", "Magnetism: no moments. No lower state came from starting with parallel spins.", "Band gap (vdW-DF-cx): none, so it is a metal. The density of states at the Fermi level, averaged over about 0.1 eV, is 0.42 per eV per atom."]}, "run_times": {"this_calculation": ["VASP, vdW-DF-cx single point, 3 runs (4 atoms, light settings): from 68 s (320 k-points) to 2.4 min (72 k-points, spin-polarised) on 16 vCPUs, summing to 5.0 min.", "The learned potential PET-OMat, finite-difference Hessian to precondition DFT's relaxation, 2 runs (4 atoms): 9 to 13 s each on 4 vCPUs (AMD EPYC).", "VASP, vdW-DF-cx relaxation, 2 runs (4 atoms): 91 s (240 k-points, 4 steps) and 5.5 min (1,536 k-points, 3 steps) on 16 vCPUs.", "VASP, vdW-DF-cx single point with band energies (4 atoms, 576 k-points, bands at 261 k-points): 68 s on 16 vCPUs (AMD EPYC).", "Together these used 3.5 vCPU-hours."]}}